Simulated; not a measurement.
{"material": "amorphous Ge₃₅Ga₇Se₅₈", "nominal_atomic_percent": {"Ga": 7.0, "Ge": 35.0, "Se": 58.0}, "how_its_cells_were_made": "A learned potential (a NEP) cooled 6 melts of about 100 atoms (starting temperature 1200 K) at 0.7 K/ps, under 0.3 GPa, and another, PET-MAD, annealed them. VASP, in r²SCAN+rVV10 without spin, then relaxed each glass's atoms and volume at 0 K. The melts were cooled under a load, which was chosen to bring six trial glasses near their measured densities. So fast a quench leaves more disorder than a real glass has, and the composition may really crystallise or unmix.", "cell": "Number 1 of 6. One cell's values scatter about the glass's.", "atoms_in_the_cell": {"Ga": 6, "Ge": 34, "Se": 56}, "structure": {"method": "A learned potential's quench, last relaxed in r²SCAN+rVV10 by our DFT code.", "cubic_cell_side_angstrom": 13.993, "positions_angstrom": {"Ga": [[6.37, 11.1, 12.06], [8.07, 4.83, 13.46], [4.34, 4.65, 13.17], [3.64, 1.9, 11.39], [9.04, 2.13, 2.32], [2.92, 10.34, 12.96]], "Ge": [[2.74, 8.57, 2.4], [3.61, 2.08, 3.86], [9.98, 0.86, 10.42], [0.4, 1.35, 2.11], [8.98, 11.28, 9.79], [2.06, 7.28, 0.39], [0.45, 13.77, 12.85], [9.72, 4.02, 8.67], [2.89, 12.36, 10.41], [13.72, 11.91, 6.35], [7.14, 6.75, 7.99], [11.43, 0.49, 4.6], [12.3, 9.55, 11.34], [6.96, 10.58, 8.62], [12.34, 11.99, 10.13], [10.65, 5.61, 1.27], [6.51, 0.88, 13.32], [3.43, 12.49, 4.15], [3.68, 12.47, 7.89], [2.39, 0.59, 6.95], [13.72, 7.32, 7.96], [5.0, 4.43, 9.41], [12.11, 3.05, 13.62], [5.45, 10.17, 1.7], [12.46, 8.77, 1.0], [1.74, 5.38, 5.27], [12.69, 3.38, 7.71], [10.61, 7.49, 8.2], [7.83, 12.61, 1.26], [0.94, 8.59, 4.08], [1.17, 9.86, 6.28], [11.46, 13.66, 2.25], [6.78, 2.85, 10.18], [5.16, 4.71, 5.71]], "Se": [[0.47, 2.17, 13.69], [8.53, 5.82, 9.75], [5.42, 0.93, 10.13], [8.33, 12.41, 11.75], [0.11, 12.74, 8.55], [1.62, 3.05, 4.73], [9.83, 12.01, 2.63], [8.52, 4.53, 1.92], [2.88, 0.58, 2.19], [6.18, 6.08, 12.92], [10.49, 1.15, 0.61], [1.82, 0.6, 10.61], [9.35, 1.64, 4.64], [5.43, 3.58, 3.62], [10.0, 9.21, 10.3], [3.75, 6.6, 5.38], [3.42, 8.06, 12.61], [13.6, 10.02, 2.71], [2.57, 5.02, 0.72], [6.92, 1.09, 1.82], [12.84, 1.46, 6.21], [12.32, 8.42, 6.47], [3.52, 10.64, 6.28], [3.14, 4.27, 10.89], [4.31, 12.36, 12.52], [1.17, 13.37, 5.07], [4.4, 2.25, 13.65], [10.8, 4.72, 6.73], [11.6, 12.04, 5.28], [10.46, 12.78, 8.65], [10.16, 5.9, 12.97], [13.58, 13.04, 1.42], [4.51, 0.47, 5.43], [1.23, 10.94, 11.41], [13.78, 7.35, 13.61], [8.09, 2.65, 12.26], [12.42, 6.6, 9.76], [5.03, 8.15, 2.84], [11.39, 10.31, 13.58], [5.61, 9.67, 10.29], [3.01, 10.79, 1.4], [6.88, 9.69, 13.93], [4.44, 3.22, 7.42], [12.4, 4.17, 1.81], [11.28, 3.03, 10.14], [6.11, 12.54, 7.61], [7.4, 5.41, 6.03], [5.0, 6.72, 8.99], [7.51, 8.88, 7.01], [0.83, 5.22, 7.45], [6.36, 11.76, 3.12], [0.18, 6.36, 3.8], [1.52, 8.8, 8.36], [10.9, 7.64, 2.44], [8.19, 2.2, 8.36], [12.19, 13.83, 11.71]]}}, "density": {"method": "The volume that VASP's r²SCAN+rVV10 gave after the learned potential's quench.", "known_error": "It was about 4% under the measured density in 32 chalcogenide glasses and films.", "g_per_cm3": 4.43}, "thermal_conductivity": {"method": "Calculated by the harmonic theory of Allen and Feldman, in r²SCAN+rVV10 without spin, by our plane-wave PAW DFT code. That relaxed the cell's atoms again at its volume, to 0.003 eV/Å, and found its force constants by perturbation theory, at 420 eV and Γ. They were interpolated to 4×4×4 wavevectors, with the long-ranged forces of the Born charges. A mode's diffusivity sums its couplings to the others by the heat flux, and we gave that sum's delta function a Gaussian's standard deviation of 0.43 meV, which is four spacings of the lower half of the modes. The modes have Bose–Einstein statistics, and the structure is frozen at every temperature. Anharmonicity, the long free paths of sound waves, any electrons' heat and a film's interfaces are left out.", "known_error": "It usually reads low, and it failed its check on changes. For about 35 chalcogenide glasses and films at room temperature, it gave a median of about 0.75 of the measured value, and 0.6 to 1.15 for eight in ten. Most bulk selenides read about 0.7, as did Ge₂Sb₂Te₅, the best-measured film, while one laboratory's films and two Te-rich glasses mostly read high. It followed the changes among bulk Ge–Ga–Se glasses, but among like tellurides it did worse than assuming none. Other temperatures are unchecked, and many such glasses soften or crystallise below 600 K.", "at_300_k_w_per_m_k": 0.184, "along_x_y_and_z_at_300_k_w_per_m_k": [0.191, 0.201, 0.16], "by_temperature_w_per_m_k": {"100 K": 0.16, "150 K": 0.173, "200 K": 0.179, "250 K": 0.182, "300 K": 0.184, "400 K": 0.186, "500 K": 0.187, "600 K": 0.187}}, "dielectric_response": {"method": "Perturbation theory in r²SCAN+rVV10 by our DFT code, on one shifted k-point, with the ions' part from the harmonic modes at Γ. One soft mode can dominate that part in a cell.", "known_error": "These weren't checked against measurements, and defect levels in a quenched cell's gap can inflate them. In 99 chalcogenide cells the electronic constant was a median 6% above that of a method in VASP, and the static one 9%.", "electronic_dielectric_constant": 7.99, "static_dielectric_constant": 14.9, "mean_born_charges_e": {"Ga": 2.47, "Ge": 2.31, "Se": -1.66}}, "run_times": ["r²SCAN+rVV10 relaxation, perturbation theory with a field and Allen–Feldman sums in our DFT code (96 atoms): 2,982 s on 16 vCPUs (AMD EPYC)."]}